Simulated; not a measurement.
{"fragment": "CH3CHI", "formula": "C2H4I", "covered_by": "cod*, 2 in the cell, or 1.3 a nm²", "abbreviations": {"cod": "1,5-cyclooctadiene, C8H12"}, "face": "Ru(0001)", "about": "Part of a network of reactions for the thermal atomic layer deposition of Ru on itself. The slab was cut from the crystal at rev-vdW-DF2's lattice (a = 2.711, c = 4.276 Å), and is 6.4 Å thick, with its lowest 50% of atoms held. In rev-vdW-DF2's tests of this slab with Cl, CO and an adatom, a finer k-mesh than the energies' moved an energy of adsorption by up to 0.01 eV (0.5%), a wider cell (where the site was the same) by 0.01 eV (0.6%), and more held layers by 0.07 eV (3.3%), where the percentages are of those energies' mean size.", "method": "Plane-wave PAW DFT in our DFT code. rev-vdW-DF2 made the structures and vibrations, from starts that learned potentials proposed, and r²SCAN+rVV10, optB88-vdW and RPBE are single points on those structures. optB88-vdW is close kin to rev-vdW-DF2, so their agreement shows little. RPBE has no dispersion, so it binds large fragments too weakly, to the slab and to each other. A star marks what is adsorbed. Energies are electronic, with no zero-point energy unless they say so. PET-MAD ran with D3 dispersion. The slab is Ru100, with its lowest 50 atoms held, in a cell of 1.59 nm² by 25 Å, with a dipole correction. Its k-mesh is 2×2 shifted for structures and 3×3 shifted for energies, which are extrapolated from a Gaussian smearing of 0.2 eV. Each energy had a search for lower electronic states. rev-vdW-DF2's also tested for a magnet, and the other methods have spin only where it found one. In a bond or a structure the slab's atoms are marked (s) and the layer's (l), and z is from the slab's highest atom under the layer alone. Atoms count as bonded within 1.22 times the sum of their covalent radii plus 0.1 Å, and hollows of different stacking aren't told apart. The layer's copies are spectators, and whatever the equation names is added to them. Every structure has that same count, which stay whole on the slab but are arranged anew, and its energy is taken against the layer alone, as its own search arranged it, which needn't be the lowest way. What is added can squeeze the spectators into the rest of a small cell, which can cost more than on a wide face at this coverage. Only a metal atom that is added, bare or in a complex, may bond to spectators, and not if one of its ligands is their like. Any other bond to one counts as another species, and so as another step. Whether such a layer would form, or last at a process's temperature, isn't tested here.", "the_layer_alone_in_rev-vdW-DF2": {"copies_by_their_bonds": {"C to 2 Ru (×4); H to 1 Ru (×4)": 1, "C to 1 Ru (×4); H to 1 Ru (×2)": 1}}, "known_errors": ["Against 9 binding energies of H, O and small molecules on Ru, Rh and Ir, derived from measurements, the mean absolute error was 0.33 eV (29% of the mean size) in rev-vdW-DF2, 0.49 (43%) in r²SCAN+rVV10, 0.33 (29%) in optB88-vdW and 0.29 (25%) in RPBE. In rev-vdW-DF2, all of them were too strong. RPBE's error is mostly that of NH₃ and two alkanes, which it binds too weakly or not at all. In rev-vdW-DF2, 7 differences between them of over 0.2 eV (0.61 on average) were 25% off, and 100% had the right sign. So rev-vdW-DF2 missed our pass mark (0.2 eV and 25%, with differences under 50% off and 85% right in sign). Trends between faces are barely tested. No measured case had a halogen, a precursor or a large ligand, or was on Mo or a compound.", "That check is of clean faces. Among spectators only two values were checked, water's binding among O on Ru and CO's barrier to burning among O on Rh (with 0.44 of a layer, against the measured 0.5), and the mean absolute error was 0.18 eV (20% of the mean size) in rev-vdW-DF2, 0.33 (37%) in r²SCAN+rVV10, 0.18 (21%) in optB88-vdW and 0.27 (30%) in RPBE. These are too few for a pass.", "A lower arrangement may exist. A fragment that is no step's reactant has seldom had such a start.", "Of 161 random states and tops on covered faces, a search twice as long from another seed found one lower by over 0.1 eV for 29 (18%), by 1.12 eV at most, and only a higher one for 25. It found one for 1 of the 2 that had none.", "In 14 random cases with no spin in the narrower cells, VASP's r²SCAN+rVV10 gave the saddles' heights over their two ends within 0.008 eV of this program's on average (1.0% of their mean size), and 0.04 eV at worst."], "search": "The learned potential PET-MAD relaxed 73 starts, and then 32 changes to the lowest. Some were set aside, as it broke up (37 starts); a spectator broke up (4 starts). Another learned potential relaxed the lowest again. DFT relaxed 2 of the proposed structures.", "outcome": "No minimum was found in which it and the layer both stay whole, with no bond between them that would count as another species. In rev-vdW-DF2 the lowest of the starts that broke gave CH3C* + H* + I*.", "run_times": ["a search for a fragment's layers with the learned potential PET-MAD (260 atoms): 7,534 s on 16 vCPUs (AMD EPYC).", "anneals by molecular dynamics, and relaxations with a learned potential, and not DFT (140 atoms): 61 s on one shared H100.", "relaxations with a learned potential, and not DFT, 2 runs (140 to 147 atoms): 1 s each on one shared H100.", "rev-vdW-DF2 relaxation of a slab in our DFT code, 6 runs (140 to 147 atoms): 224 to 946 s each on 16 vCPUs (AMD EPYC).", "rev-vdW-DF2 single point on a slab in our DFT code, with a search for lower electronic states, 2 runs (140 atoms): 154 to 1,228 s each on 16 vCPUs (AMD EPYC, Intel Xeon).", "a search for a fragment's poses with the learned potential PET-MAD (107 atoms): 808 s on 16 vCPUs (AMD EPYC).", "a search for a fragment's poses among spectators with the learned potential PET-MAD (147 atoms): 720 s on 16 vCPUs (AMD EPYC).", "r²SCAN+rVV10 single point on a slab in our DFT code, with a search for lower electronic states (140 atoms): 619 s on 16 vCPUs (AMD EPYC).", "optB88-vdW single point on a slab in our DFT code, with a search for lower electronic states (140 atoms): 165 s on 16 vCPUs (AMD EPYC).", "RPBE single point on a slab in our DFT code, with a search for lower electronic states (140 atoms): 106 s on 16 vCPUs (AMD EPYC)."]}